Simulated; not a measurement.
{"formula": "PrTbYb2S6", "space_group": "P2_1/m", "property": "Bader charges", "method": {"name": "r²SCAN+rVV10, with Bader's analysis of the density", "program": "our DFT code", "known_error": "In our tests on ten compounds of lanthanides with 4f in the core, our DFT code's charge on the lanthanide was 0.03 to 0.08 e higher than VASP's, and no other element's differed by more."}, "notes": ["Sites are numbered by element in the order of the structure's list, and are given only where an element's atoms differ by 0.05 e or more.", "A Bader charge is not an oxidation state: in a salt it's usually smaller, and in an alloy it also counts how the atoms share the space.", "Our own script averages the atoms' charges, and gives any maximum of the density on a bond between two like atoms of a non-metal or metalloid to those atoms.", "Electrons between the atoms, as in an electride, count as an atom's unless the density has a maximum there.", "The values leave out spin–orbit coupling.", "The remaining notes are on the crystal's structure and ground state.", "Pr and Tb are calculated as trivalent, with their 4f electrons held in the core, so those moments and levels are left out. Their PAW files are pslibrary's, regenerated with an added f projector that was set by agreement with VASP.", "r²SCAN binds trivalent Yb too weakly, by about 0.6 eV for each Yb atom beyond its usual error, and divalent YbCl₂ by 0.4, in our tests against measurement. It also puts Yb's filled 4f levels too high, which narrows the gap of a compound of divalent Yb or closes it.", "r²SCAN+rVV10 can give a metal moments that are too large, or that the real one lacks, and can choose the wrong order."], "caution": "The crystal's structure or ground state is in some doubt; see the notes after the results.", "values": {"mean_charges_e": {"Pr": 1.96, "Tb": 1.95, "Yb": 1.86, "S": -1.27}, "charges_of_unlike_sites_e": {"S1": -1.28, "S2": -1.3, "S3": -1.25, "S4": -1.29, "S5": -1.24, "S6": -1.28}, "mean_basin_volumes_Å3": {"Pr": 19.1, "Tb": 16.0, "Yb": 14.4, "S": 27.9}}, "structure": {"cell": {"a": 10.901, "b": 3.971, "c": 11.274, "beta": 108.56}, "sites": [["Pr", "2e", 0.0537, 0.25, 0.1983], ["Tb", "2e", 0.681, 0.25, 0.0042], ["Yb", "2e", 0.161, 0.25, 0.584], ["Yb", "2e", 0.4451, 0.25, 0.3358], ["S", "2e", 0.1175, 0.25, 0.9613], ["S", "2e", 0.393, 0.25, 0.555], ["S", "2e", 0.4792, 0.25, 0.114], ["S", "2e", 0.7312, 0.25, 0.77], ["S", "2e", 0.8056, 0.25, 0.256], ["S", "2e", 0.9179, 0.25, 0.5941]], "relaxed_in": "r²SCAN+rVV10", "starting_structure": "a calculated one from the Materials Project"}, "ground_state": {"method": "r²SCAN+rVV10", "program": "our DFT code", "energy_above_hull_meV_per_atom": 27, "magnetic_order_without_the_4f_moments_of_Pr_and_Tb": "antiferromagnetic"}, "notes_on_the_results": {"notes": ["The remaining notes are on the crystal's structure and ground state.", "The crystal's relaxation moved far from the starting structure.", "Four compounds that might be among its lowest competing phases went uncalculated, so the energy above the hull may be too low.", "With an open 4f shell on Yb, the crystal may really have a gap: in our tests r²SCAN left none in NaYbS₂, to which HSE06 gave 2.2 eV."]}, "run_times": {"this_property": ["Our DFT code, r²SCAN+rVV10 single point with Bader charges, with its SCF unconverged (40 atoms, 112 k-points, spin-polarised): 29 min on 16 vCPUs (AMD EPYC).", "Our DFT code, r²SCAN+rVV10 single point with Bader charges (40 atoms, 112 k-points, spin-polarised): 27 min on 32 vCPUs (AMD EPYC).", "Together these used 22 vCPU-hours."]}}